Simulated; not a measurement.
{"formula": "MoAs", "space_group": "Pnma", "property": "electron–phonon coupling and superconductivity", "method": {"name": "Harmonic phonons and their coupling to the electrons by linear response in r²SCAN, without spin–orbit coupling, and then the isotropic Eliashberg equations, with an assumed μ* of 0.13, the conventional value (arXiv:cond-mat/9604124), which we take at the phonons' root mean square energy", "program": "dft", "known_error": "In our tests on 39 superconductors it gave 0.3 to 5.5 times the measured transition temperature, and typically 1.3 times, on 20 its λ was typically 1.5 times the value inferred from experiment, and a few metals that hardly superconduct, or don't, got transitions of up to 12 K."}, "notes": ["The mesh of phonons stands for a supercell 11 Å wide. The electrons' smearing of 0.4 eV, with which the phonons were calculated, can hide a weak charge-density wave. For the sums over the Fermi surface, the phonons and their coupling were interpolated onto a much denser mesh.", "With an eighth of the points on the mesh for the Fermi surface, λ comes out within 1%, and the transition within 0.1 K. The full mesh's density of states is within 3% of the converged one. The phonons' own mesh wasn't refined. At q = (0, 0, 0.5), q = (0, 0.5, 0.5), q = (0.5, 0, 0) and q = (0.5, 0.5, 0) in the reciprocal axes of the cell that is given, where a distortion would double the primitive cell, the phonons are merely interpolated, so an instability there could be missed.", "Our own script gets the gap at 0 K, which is Δ and not 2Δ, from the isotropic transition by Mitrović's fit, the coherence length from that gap, and the penetration depth from λ and the plasma energy, as means over directions for a crystal without defects.", "The remaining notes are on the crystal's structure and ground state.", "A real form can lie above another if it is made at high pressure or temperature. DFT can also misrank two forms, as r²SCAN puts rutile above anatase, and hcp Co above bcc."], "caution": "The crystal's structure or ground state is in some doubt; see the notes after the results.", "structure": {"cell": {"a": 6.038, "b": 3.382, "c": 6.373}, "sites": [["Mo", "4c", 0.0143, 0.25, 0.1823], ["As", "4c", 0.189, 0.25, 0.5698]], "relaxed_in": "r²SCAN", "starting_structure": "a calculated one from the Materials Project"}, "values": {"electron_phonon_coupling_lambda": 0.49, "lambda_by_the_element_that_moves": {"Mo": 0.27, "As": 0.22}, "three_lowest_branches_share_of_lambda_percent": 28, "most_strongly_coupled_share_of_the_zone_that_gives_half_of_lambda_percent": 41, "superconducting_temperature_K": 1.3, "superconducting_temperature_at_other_mu_star_K": {"0.10": 2.2, "0.16": 0.64}, "superconducting_temperature_anisotropic_K": 1.5, "superconducting_temperature_by_mcmillans_formula_K": 1.4, "superconducting_temperature_by_allen_and_dynes_formula_K": 1.5, "superconducting_gap_meV": 0.19, "gap_spread_percent": 58, "london_penetration_depth_nm": 79, "coherence_length_nm": 240, "sommerfeld_coefficient_with_phonon_enhancement_mJ_per_K2_per_mol_of_formula_units": 3.7, "states_of_both_spins_at_fermi_level_per_eV_per_atom": 0.53, "plasma_energy_eV": 3.1, "root_mean_square_fermi_speed_1e6_m_per_s": 0.33, "coupling_weighted_logarithmic_mean_phonon_energy_meV": 18, "coupling_weighted_root_mean_square_phonon_energy_meV": 20, "lambda_times_mean_square_phonon_energy_meV2": 210, "phonon_energy_below_which_half_of_lambda_lies_meV": 18, "highest_phonon_energy_meV": 35}, "ground_state": {"method": "r²SCAN", "program": "dft", "energy_above_hull_meV_per_atom": 44, "magnetic_order": "none"}, "notes_on_the_results": {"notes": ["The anisotropic transition temperature is from equations that let the gap vary over the Fermi surface, and follow the density of states away from the Fermi level. At a quarter of that temperature, the middle 90% of the states at the Fermi level have gaps of 0.15 to 0.27 meV, a spread of 58% of their mean.", "The remaining notes are on the crystal's structure and ground state.", "Another structure of this formula, one built by analogy with a form of MoP, in space group P-6m2, lies 6 meV per atom below the crystal."]}, "run_times": {"this_property": ["r²SCAN single point, 2 runs (8 atoms): 7 s (72 k-points) and 25 s (660 k-points) on 4 vCPUs.", "r²SCAN relaxation (8 atoms, 300 k-points, 3 steps): 6 s on 16 vCPUs (AMD EPYC).", "r²SCAN DFPT electron–phonon coupling with its ground state, Boltzmann resistivity and Eliashberg equations (8 atoms, 216 k-points, 8-point q-mesh, 4,096-point fine k- and q-mesh): 33 min on 60 vCPUs (Intel Xeon).", "Together these used 33 vCPU-hours."]}}